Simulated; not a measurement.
{"property": "formation energy and charge levels of a defect in a 2D semiconductor or insulator", "host": "monolayer MoSSe (Janus 2H)", "formula": "MoSSe", "defect": "Au on a site of S", "symbol": "Au_S", "series": ["Atoms on a site of S, in monolayer MoSSe, with what is put in changing", "Monolayers with Au on the site of an anion, with the host changing"], "method": "Plane-wave PAW DFT in our DFT code, on a free-standing monolayer that repeats only in its plane, with no symmetry and no vibrations. r²SCAN+rVV10 made 62 rough relaxations in a cell of 48 sites at one k-point, from different sites, remade bonds, random moves and net spins, and from the lowest neutral shapes among 120 relaxations in a learned potential. The search had no starts from the learned potential PET-MAD. In 3,051 other cases its starts gave a neutral form over 0.1 eV (4% of a typical gap) below the other first starts' in 1.0%, and such a form of another defect in 2.4%. That test covered only neutral states. r²SCAN+rVV10 relaxed the lowest few at each charge in the main cell of 108 sites at Γ, and HSE06, which has no dispersion here, relaxed the lowest few of those, and each charge's shape at the next. r²SCAN+rVV10 also tried HSE06's lowest. rev-vdW-DF2 relaxed only r²SCAN+rVV10's lowest, or failing that HSE06's. Each of these three functionals has its own lattice, which is held. Forces were brought under 0.025 eV/Å. The charges from −2 to +2 were tried. The screened hybrid is a single point on HSE06's structure. It is r²SCAN with a share of exact exchange that follows the sheet's calculated screening, from 6% at short range to 100% at long range. Spin–orbit coupling is only in the values that name it, which are single points with any moment along the normal. Each listed charge's lowest state in the main cell was tested by our DFT code's search for lower electronic states. A charged cell is corrected to a lone defect by our own form of the dielectric-slab correction (after Komsa and others, Phys. Rev. X 4, 031044), with r²SCAN+rVV10's static polarisabilities and the far atoms' potentials.", "lab_check_and_known_error": "This kind missed its lab check for levels, sites and ionisation energies, and passed it for the type of doping. The levels were measured by tunnelling in Mo and W dichalcogenides on substrates, while these sheets are free, and are themselves uncertain by 0.1 to 0.35 eV. With spin–orbit shifts added, HSE06's one-electron levels missed 21 measured depths by 0.30 eV on average (14% of the gap, against a mark of 10%), mostly by being shallower, and ordered 87% of clearly different pairs rightly. Its charge transition levels missed 12 by 0.29 eV (15%), the screened hybrid's by 0.27 (14%), and both ordered only 55% rightly. HSE06 had the measured type of doping in 24 of 26 cases, and the site, shape or spin in 10 of 14, some of them measured on thicker crystals, and two hosts' ionisation energies missed by 3% on average. Before doubtful measurements were set aside those were 25 of 29, 10 of 15 and, for three hosts, 6%. No formation energy was checked against a measurement. In r²SCAN+rVV10, and mostly in Mo and W dichalcogenides, a cell about twice as large moved formation energies and levels by 0.02 eV on average (under 1% of the mean energy or gap), though a shallow carrier's can move by 0.2. In that functional VASP repeated 49 formation energies to 0.02 eV on average (0.7% of their mean size), and 99 levels to under 0.01 eV (0.3% of the gap). In 59 cases from across this kind, a search with three times the starts found an HSE06 state that was over 0.1 eV lower (4% of a typical gap) at 10 of 195 charges, by up to 0.85 eV, though at none in a Mo or W dichalcogenide.", "definitions": "A defect counts as named while its guests stay near their sites and no other atom leaves its own by most of a bond. Other defects of the same atoms, such as swaps, weren't searched in full. Charge transition levels are thermodynamic, between the lowest shapes and spins found at each charge, and include the weakly screened energy of charging a sheet in vacuum. Of the band gaps, only the screened hybrid's and G₀W₀'s have that energy too, so a level just beyond another method's edge (a negative depth) can be inside a free sheet's gap. The screened hybrid's depths can be a few tenths of an eV too large, as its gap is mostly wider than G₀W₀'s and lacks spin–orbit coupling. A substrate or a dielectric would narrow the gap, and make donors and acceptors shallower. A carrier spreads over the cell if its mean weight on the outer half of the atoms is over 60% of that on all. A charge that is only such a carrier isn't counted, and a method that doesn't hold a charge has no value for its levels. A defect that is positive at mid-gap acts as a donor, and one that is negative as an acceptor, while a neutral one may still be a deep trap. There two charges are given where a level lies within 0.1 eV, and a neutral defect's spread carrier counts as given up. The screening length is 2π times the in-plane polarisability. One-electron levels are Kohn–Sham eigenvalues above that method's valence band, aligned by the far atoms with no charge correction. They're among the ten bands on either side of the last filled one, less those that spread over the cell. Without spin or spin–orbit coupling each holds two electrons. HSE06's solid reservoirs have r²SCAN+rVV10's cells, which are scaled to its own minimum unless they hold layers, chains or molecules. In a limit that is rich in one of the host's elements, the monolayer sets the other's, and no further compound is considered. A method in which the monolayer is unstable against its elements has no such limits. Heights count from the bent sheet, and nearest atoms are in Å from the defect's middle, with z along the normal. Moments are Hirshfeld's. A small v is a vacancy.", "notes": ["At the charge +2, r²SCAN+rVV10 didn't hold a further hole at the defect.", "In HSE06 the level to the charge -2 lies well inside the conduction band, and isn't listed."], "host_values": {"vacuum": "Energies count from the mean of the two faces' vacuum levels. In HSE06 that of the S face, at positive z, lies 0.78 eV above the Se face's.", "lattice_constants_Å": {"HSE06": [3.215], "r²SCAN+rVV10": [3.237], "rev-vdW-DF2": [3.236]}, "bonds_in_HSE06_Å": {"Mo–S": [2.4], "Mo–Se": [2.5]}, "band_gap_eV": {"HSE06": 2.1, "screened hybrid": 2.59, "r²SCAN+rVV10": 1.67, "rev-vdW-DF2": 1.61, "r²SCAN+rVV10 with spin–orbit coupling": 1.6, "G₀W₀ from r²SCAN, on HSE06's structure": 2.33}, "valence_band_from_the_vacuum_eV": {"HSE06": -6.07, "screened hybrid": -6.33, "r²SCAN+rVV10": -5.88, "rev-vdW-DF2": -5.86, "r²SCAN+rVV10 with spin–orbit coupling": -5.82}, "static_screening_length_in_r²SCAN+rVV10_Å": 46.3, "formation_energy_eV_per_formula_unit": {"HSE06": -2.58, "r²SCAN+rVV10": -2.38, "rev-vdW-DF2": -2.23}}, "formation_energy_when_neutral_eV": {"from fcc Au and α-S": {"HSE06": 3.32, "r²SCAN+rVV10": 3.51, "rev-vdW-DF2": 3.3}}, "charge_with_the_Fermi_level_at_mid_gap": {"HSE06": "0", "screened hybrid": "0", "r²SCAN+rVV10": "0", "rev-vdW-DF2": "0"}, "charges_stable_within_the_gap": {"HSE06": [1, 0, -1], "screened hybrid": [1, 0, -1]}, "charge_transition_levels": [{"transition": "(+1/0)", "from_the_vacuum_eV": {"HSE06": -5.15, "screened hybrid": -5.14, "r²SCAN+rVV10": -5.16, "rev-vdW-DF2": -5.16, "r²SCAN+rVV10 with spin–orbit coupling": -5.17}, "above_the_valence_band_eV": {"HSE06": 0.91, "screened hybrid": 1.19, "r²SCAN+rVV10": 0.72, "rev-vdW-DF2": 0.7, "r²SCAN+rVV10 with spin–orbit coupling": 0.64}, "below_the_conduction_band_eV": {"HSE06": 1.19, "screened hybrid": 1.4, "r²SCAN+rVV10": 0.95, "rev-vdW-DF2": 0.91, "r²SCAN+rVV10 with spin–orbit coupling": 0.96}}, {"transition": "(0/-1)", "from_the_vacuum_eV": {"HSE06": -4.32, "screened hybrid": -4.28, "r²SCAN+rVV10": -4.32, "rev-vdW-DF2": -4.29, "r²SCAN+rVV10 with spin–orbit coupling": -4.31}, "above_the_valence_band_eV": {"HSE06": 1.75, "screened hybrid": 2.05, "r²SCAN+rVV10": 1.56, "rev-vdW-DF2": 1.58, "r²SCAN+rVV10 with spin–orbit coupling": 1.5}, "below_the_conduction_band_eV": {"HSE06": 0.35, "screened hybrid": 0.54, "r²SCAN+rVV10": 0.1, "rev-vdW-DF2": 0.04, "r²SCAN+rVV10 with spin–orbit coupling": 0.1}}], "agreement_of_the_methods": "HSE06, r²SCAN+rVV10 and rev-vdW-DF2 agree on the sign of the formation energy from the elements, and span 0.21 eV, or 6% of the largest. HSE06, screened hybrid, r²SCAN+rVV10 and rev-vdW-DF2 agree on its charge at mid-gap. From the vacuum, the 4 functionals' (+1/0) levels span 0.02 eV, or 1% of HSE06's gap. From the vacuum, the 4 functionals' (0/-1) levels span 0.04 eV, or 2% of HSE06's gap.", "states": [{"charge": 1, "method": "HSE06", "net_spin_μB": 0, "structure": "One Au lies 0.47 Å outwards from a site of S, with 3 Mo at 2.74 Å.", "Bader_charges_e": ["Au -0.16"], "one_electron_levels_in_the_gap_eV": {"HSE06": ["1.55 (×2): empty, 63% on Mo, 14% on S, 13% on Se, 10% on Au"], "r²SCAN+rVV10 with spin–orbit coupling": ["0.98 (×2): empty", "1.08 (×2): empty"]}, "charge_correction_eV": 0.79, "nearest_atoms": ["Au 0.00 0.00 2.07", "Mo 0.00 -1.89 0.08", "Mo -1.64 0.94 0.08", "Mo 1.63 0.94 0.08", "Se 0.00 0.00 -1.53", "S 3.20 0.00 1.60", "S 1.60 -2.78 1.60", "S -3.21 0.00 1.60", "S -1.60 -2.78 1.60", "S -1.60 2.78 1.60", "S 1.60 2.78 1.60"]}, {"charge": 0, "method": "HSE06", "net_spin_μB": 1, "structure": "One Au lies 0.43 Å outwards from a site of S, with 3 Mo at 2.71 and 2.75 (×2) Å.", "largest_moments_μB": ["Mo 0.46", "Mo 0.43", "Mo -0.10", "Au 0.08"], "Bader_charges_e": ["Au -0.20"], "one_electron_levels_in_the_gap_eV": {"HSE06": ["0.92: up, filled, 62% on Mo, 15% on S, 13% on Se, 10% on Au", "1.72: up, empty, 65% on Mo, 13% on S, 11% on Se, 10% on Au", "1.86: down, empty, 65% on Mo, 14% on S, 12% on Se, 10% on Au", "2.01: down, empty, 63% on Mo, 14% on S, 14% on Se, 9% on Au"], "r²SCAN+rVV10 with spin–orbit coupling": ["0.92: filled", "1.21: empty", "1.31: empty", "1.46: empty"]}, "nearest_atoms": ["Au 0.00 0.00 2.03", "Mo 0.00 -1.90 0.09", "Mo 1.69 0.90 0.06", "Mo -1.69 0.91 0.06", "Se 0.00 -0.01 -1.53", "S -1.61 -2.79 1.60", "S 1.61 2.74 1.59", "S 1.61 -2.79 1.60", "S -1.61 2.74 1.59", "S -3.23 -0.03 1.61", "S 3.24 -0.03 1.61"]}, {"charge": -1, "method": "HSE06", "net_spin_μB": 2, "structure": "One Au lies 0.40 Å outwards from a site of S, with 3 Mo at 2.74 Å.", "largest_moments_μB": ["Mo 0.60", "Mo 0.60", "Mo 0.60", "Au 0.18", "Mo -0.11", "Mo -0.11", "Mo -0.11"], "Bader_charges_e": ["Au -0.25"], "one_electron_levels_in_the_gap_eV": {"HSE06": ["1.09 (×2): up, filled, 63% on Mo, 14% on S, 12% on Se, 11% on Au", "0.01: down, filled, 60% on Mo, 26% on S, 12% on Se"], "r²SCAN+rVV10 with spin–orbit coupling": ["0.01 (×2): filled", "1.07: filled", "1.14: filled"]}, "charge_correction_eV": 0.69, "nearest_atoms": ["Au 0.00 0.00 2.00", "Mo 0.00 -1.94 0.06", "Mo -1.68 0.97 0.06", "Mo 1.68 0.97 0.06", "Se 0.00 0.00 -1.52", "S -1.61 2.79 1.60", "S 1.61 -2.79 1.60", "S 3.22 0.00 1.60", "S -3.22 0.00 1.60", "S -1.61 -2.79 1.60", "S 1.61 2.79 1.60"], "next_states_found": [{"higher_by_eV": {"HSE06": 0.15}, "net_spin_μB": 0, "structure": "One Au lies 0.40 Å outwards from a site of S, with 3 Mo at 2.71 (×2) and 2.79 Å. Its moments are opposed (a broken-symmetry state), so this isn't a true gap between multiplets."}]}], "run_times": ["r²SCAN+rVV10 single point in our DFT code (48 atoms): 18 s on 4 vCPUs (AMD EPYC).", "r²SCAN+rVV10 rough relaxations of the search, up to eight in turn, in our DFT code, 15 runs (48 atoms): 42 to 2,966 s each on 4 vCPUs (AMD EPYC 9755).", "relaxations with a learned potential, and not DFT (48 atoms): 7 s on one shared H100.", "r²SCAN+rVV10 single point in our DFT code, 6 runs (108 atoms): 32 to 187 s each on 16 vCPUs (AMD EPYC, AMD EPYC 9755).", "r²SCAN+rVV10 relaxation in our DFT code, 8 runs (108 atoms): 101 to 414 s each on 16 vCPUs (AMD EPYC 9755).", "HSE06 single point in our DFT code (108 atoms): 18 s on one H200.", "HSE06 relaxation in our DFT code, 6 runs (108 atoms): 11 to 37 s each on one H100.", "HSE06 search for a lower electronic state in our DFT code, 4 runs (108 atoms): 36 to 67 s each on one H100.", "r²SCAN+rVV10 search for a lower electronic state in our DFT code, 5 runs (108 atoms): 430 to 1,362 s each on 16 vCPUs (AMD EPYC 9755).", "screened hybrid single point in our DFT code (108 atoms): 24 s on one H200.", "screened hybrid single point with a search for a lower electronic state in our DFT code, 4 runs (108 atoms): 46 to 131 s each on one H100.", "rev-vdW-DF2 single point in our DFT code (108 atoms): 30 s on 16 vCPUs (AMD EPYC).", "rev-vdW-DF2 relaxation with a search for a lower electronic state in our DFT code, 4 runs (108 atoms): 140 to 439 s each on 16 vCPUs (AMD EPYC 9755).", "r²SCAN+rVV10 spin–orbit single point in our DFT code (108 atoms): 14 s on one H200.", "r²SCAN+rVV10 spin–orbit single point with a search for a lower electronic state in our DFT code, 4 runs (108 atoms): 19 to 48 s each on one H100."]}